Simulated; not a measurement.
{"material": "CaSi on c-BN(001)", "family": "contacts to nitride semiconductors", "design": {"semiconductor": "c-BN", "face": "(001)", "contact": "CaSi"}, "name": "CaSi on c-BN(001)", "semiconductor": "c-BN", "semiconductor_face": "(001)", "contact": "CaSi", "contact_structure": "CrB type", "contact_space_group": "Cmcm", "spin": "none, so any magnetic order is left out", "terminating_element": null, "segregated_element": null, "method": "Periodic cells of alternating semiconductor and contact, each with two interfaces and its own orientation of the contact, which takes the strain. The learned potential PET-MAD chose each cell's endings and arrangement. Our DFT code then relaxed all but the semiconductor's middle in r²SCAN (PAW, 480 eV). A barrier joins r²SCAN's Fermi level to the bulk's HSE06 band edges through the electrostatic potential in that middle, with spin–orbit coupling in the valence edge. It and the interface energy are means of the cell's two interfaces. The interface energy is against the bulk semiconductor and the strained contact, whose strain energy is the learned potential's, at the chemical potentials given, which are in the middle of any range that is left free, and against the pure element for any added atoms. That with no reservoir has each cell at the potentials that favour it least, of those that the two crystals allow. A relaxation has settled once its forces are under 0.12 eV/Å and the next step promises under 0.03 eV, or once they are under 0.35 eV/Å and two steps have gained under 0.03 eV.", "check_against_measurements": {"summary": "This method failed its comparison with measurements on such contacts. Against published electron barriers of 13 contacts on GaN and AlN, it was 1.16 eV off (root mean square), though studies of n-type and p-type layers differ by more than that among themselves. Within one study, the difference between two contacts was 1.00 eV off, which is worse than the 0.42 eV of predicting none. AlGaN₂, BN, most compounds and interface energies are unchecked. That comparison came before the search was made to favour stoichiometric faces, and a rerun of most of its cases was still worse than predicting none. The calculated gaps of GaN and AlN are 3.15 and 5.61 eV, against a measured 3.43 (Liu et al., MRS Proceedings) and 6.02 (Physical Review B 82, 075208, 2010). So these values are this method's, and aren't known to be a real contact's.", "properties": {}}, "notes": ["with one cell, the barrier is that of the arrangement found, and another search could give a different one", "every interface is clean and at 0 K; the search lets the outer 3 to 4 Å of each crystal mix, which for a reactive metal can take up most or all of the contact, as that may be only 11 Å thick", "the search is short and can miss the lowest arrangement, and the barriers have no image lowering or band bending", "the k-mesh is shifted to leave out the zone's centre, so states at a band's very edge aren't sampled; a negative barrier means that the Fermi level lies in the band, and its size is rough", "VASP supplied the band edges' small steps from the k-mesh to the true extrema, and the spin–orbit shift", "in choosing the cells, any more or less N than a stoichiometric face has was priced at whichever end of the semiconductor's range of chemical potentials favours it least"], "electron_barrier_eV": 2.74, "hole_barrier_eV": 3.04, "hse06_band_gap_eV": 5.78, "interface_energy_J_per_m2": 3.11, "interface_energy_with_no_reservoir_J_per_m2": 3.72, "values_are": "means over the cells", "cells_without_a_result": 0, "barrier_standard_error_eV": 0.27, "barrier_standard_error_is": "from the 0.27 eV by which such a contact's cells usually scatter", "chemical_potentials_against_the_elements_eV": {"B": -1.32, "N": -1.32, "Ca": -0.61, "Si": -0.61}, "cells": [{"contact_face": "(010)", "contact_strains_percent": [3.6, -5.2], "area_angstrom2": 52.2, "formula": "B72Ca18N75Si18", "electron_barrier_eV": 2.74, "hole_barrier_eV": 3.04, "interface_energy_J_per_m2": 3.11, "rough_electron_barriers_at_the_semiconductors_upper_and_lower_faces_from_the_field_in_its_middle_eV": [2.49, 2.99], "k_mesh": [6, 4, 1], "largest_force_eV_per_angstrom": 0.321, "relaxation_settled": true, "thickest_mixed_layer_angstrom": 0.0, "contact_atoms": 36, "contact_atoms_over_3.6_angstrom_from_the_semiconductors": 24, "structure_from_the_learned_potential": {"lattice_angstrom": [[2.555, 5.11, 0.0], [-7.665, 5.11, 0.0], [-3.582, -1.001, 33.196]], "species": ["Ca", "Ca", "Ca", "Ca", "Ca", "Ca", "Si", "Si", "Si", "N", "N", "N", "N", "N", "N", "B", "B", "B", "B", "B", "B", "B", "B", "N", "N", "N", "N", "N", "N", "N", "N", "B", "B", "B", "B", "B", "B", "B", "B", "N", "N", "N", "N", "N", "N", "N", "N", "B", "B", "B", "B", "B", "B", "B", "B", "N", "N", "N", "N", "N", "N", "N", "N", "B", "B", "B", "B", "B", "B", "B", "B", "N", "N", "N", "N", "N", "N", "N", "N", "B", "B", "B", "B", "B", "B", "B", "B", "N", "N", "N", "N", "N", "N", "N", "N", "B", "B", "B", "B", "B", "B", "B", "B", "N", "N", "N", "N", "N", "N", "N", "N", "B", "B", "B", "B", "B", "B", "B", "B", "N", "N", "N", "N", "N", "N", "N", "N", "B", "B", "B", "B", "B", "B", "B", "B", "N", "N", "N", "N", "N", "N", "N", "N", "B", "B", "B", "B", "B", "B", "B", "B", "N", "N", "N", "N", "N", "Si", "Si", "Si", "Ca", "Ca", "Ca", "Ca", "Ca", "Ca", "Si", "Si", "Si", "Si", "Si", "Si", "Ca", "Ca", "Ca", "Ca", "Ca", "Ca", "Si", "Si", "Si", "Si", "Si", "Si"], "cartesian_positions_angstrom": [[-1.731, 3.115, -12.475], [-3.508, 6.491, -12.497], [-5.234, 9.801, -12.479], [-4.673, 4.078, -10.048], [-6.685, 6.963, -9.961], [-0.393, 6.076, -9.787], [-5.136, 9.424, -9.181], [-3.693, 6.655, -9.149], [-1.302, 3.209, -8.733], [-2.3, 7.519, -8.598], [-5.034, 7.745, -8.527], [-6.461, 5.153, -8.178], [-3.832, 5.205, -8.157], [1.32, 5.12, -8.146], [-1.267, 4.884, -8.109], [-5.136, 5.109, -7.367], [0.032, 5.047, -7.297], [-2.56, 5.076, -7.293], [-0.012, 0.085, -7.225], [-2.44, 7.627, -7.201], [-5.14, 7.697, -7.11], [-2.252, 2.56, -7.056], [-0.302, 2.581, -7.052], [-5.108, 3.812, -6.397], [-0.006, 6.369, -6.349], [-5.134, 6.407, -6.353], [-2.533, 6.382, -6.344], [-5.126, 8.956, -6.306], [-0.006, 1.302, -6.295], [-2.587, 3.834, -6.3], [0.024, 3.84, -6.279], [-3.825, 6.385, -5.418], [-3.822, 8.93, -5.417], [-3.841, 3.828, -5.414], [-1.273, 6.39, -5.412], [-6.387, 6.401, -5.398], [1.275, 3.834, -5.375], [-1.289, 1.264, -5.385], [-1.287, 3.853, -5.38], [-3.832, 7.659, -4.522], [-3.842, 5.108, -4.526], [-6.388, 5.107, -4.532], [-3.835, 2.557, -4.516], [-1.276, 5.121, -4.51], [-1.284, 2.555, -4.515], [1.272, 5.112, -4.5], [1.276, 2.556, -4.502], [-5.112, 7.664, -3.602], [0.001, -0.002, -3.603], [-2.557, 5.114, -3.606], [-2.555, 7.662, -3.608], [-5.115, 5.112, -3.611], [-0.002, 2.554, -3.596], [-0.003, 5.113, -3.593], [-2.558, 2.557, -3.602], [-5.11, 8.942, -2.71], [0.0, 1.278, -2.71], [-2.555, 6.387, -2.71], [-5.11, 3.832, -2.71], [-5.11, 6.387, -2.71], [0.0, 3.832, -2.71], [0.0, 6.387, -2.71], [-2.555, 3.832, -2.71], [-3.832, 6.387, -1.807], [-3.832, 8.942, -1.807], [-1.278, 3.832, -1.807], [-1.278, 6.387, -1.807], [-3.832, 3.832, -1.807], [-6.387, 6.387, -1.807], [1.278, 3.832, -1.807], [-1.278, 1.278, -1.807], [-3.832, 7.665, -0.903], [-6.387, 5.11, -0.903], [-1.278, 5.11, -0.903], [-1.278, 7.665, -0.903], [-3.832, 5.11, -0.903], [-6.387, 7.665, -0.903], [1.278, 5.11, -0.903], [-1.278, 2.555, -0.903], [-2.555, 5.11, 0.0], [-2.555, 7.665, 0.0], [0.0, 2.555, 0.0], [0.0, 5.11, 0.0], [-2.555, 2.555, 0.0], [-5.11, 5.11, 0.0], [-5.11, 7.665, 0.0], [0.0, 0.0, 0.0], [-2.555, 6.387, 0.903], [-5.11, 3.832, 0.903], [0.0, 3.832, 0.903], [0.0, 6.387, 0.903], [-2.555, 3.832, 0.903], [-5.11, 6.387, 0.903], [-5.11, 8.942, 0.903], [0.0, 1.278, 0.903], [-1.278, 3.832, 1.807], [-1.278, 6.387, 1.807], [-6.387, 6.387, 1.807], [1.278, 3.832, 1.807], [-1.278, 1.278, 1.807], [-3.832, 3.832, 1.807], [-3.832, 6.387, 1.807], [-3.832, 8.942, 1.807], [-1.278, 5.11, 2.71], [-1.278, 7.665, 2.71], [-6.387, 7.665, 2.71], [1.278, 5.11, 2.71], [-1.278, 2.555, 2.71], [-3.832, 5.11, 2.71], [-3.832, 7.665, 2.71], [-6.387, 5.11, 2.71], [0.001, 2.545, 3.617], [-0.0, 5.114, 3.615], [-5.109, 5.126, 3.589], [-5.114, 7.676, 3.602], [-0.004, 0.02, 3.609], [-2.549, 2.534, 3.6], [-2.549, 5.107, 3.593], [-2.556, 7.661, 3.586], [-2.545, 3.816, 4.492], [-2.556, 6.39, 4.503], [-5.112, 3.838, 4.499], [-5.109, 6.401, 4.51], [-5.118, 8.958, 4.514], [0.004, 1.282, 4.543], [-0.0, 6.377, 4.535], [-0.001, 3.825, 4.523], [-3.819, 3.8, 5.338], [-3.84, 9.0, 5.358], [-3.827, 6.405, 5.378], [-1.29, 6.362, 5.405], [-6.373, 6.409, 5.423], [-1.274, 3.793, 5.409], [1.264, 3.861, 5.42], [-1.28, 1.274, 5.458], [-3.817, 5.15, 6.267], [-1.27, 7.653, 6.279], [-6.383, 5.125, 6.319], [-1.307, 5.086, 6.345], [-3.828, 7.668, 6.341], [1.278, 5.095, 6.358], [-6.361, 7.654, 6.366], [-1.3, 2.558, 6.363], [-2.589, 4.839, 7.028], [-5.089, 4.843, 7.073], [-5.088, 7.942, 7.075], [-2.517, 8.025, 7.074], [-2.619, 2.487, 7.277], [-7.633, 5.152, 7.282], [-0.042, 5.074, 7.32], [-0.015, 2.537, 7.332], [-2.773, 3.895, 8.115], [-0.15, 6.354, 8.15], [0.001, 3.791, 8.173], [0.016, 1.259, 8.174], [-4.957, 8.883, 8.175], [-4.45, 3.941, 8.747], [-1.421, 1.224, 9.34], [1.332, 3.761, 9.355], [-3.729, 7.004, 9.417], [-1.422, 4.171, 9.995], [-6.614, 5.445, 10.019], [0.311, 6.349, 12.332], [-5.853, 8.05, 12.415], [-4.136, 4.568, 12.426], [-2.824, 7.129, 13.025], [-7.047, 5.456, 13.141], [-1.122, 3.835, 13.125], [-1.986, 5.495, 14.616], [-3.656, 8.839, 14.596], [-0.262, 2.081, 14.602], [-4.943, 6.305, 15.366], [1.015, 4.634, 15.37], [-3.241, 2.918, 15.361], [-1.971, 5.472, 17.76], [-3.657, 8.873, 17.75], [-0.266, 2.057, 17.741], [-4.936, 6.32, 18.504], [1.017, 4.606, 18.483], [-3.253, 2.926, 18.537], [-4.078, 4.668, 20.057], [-5.777, 8.025, 19.996], [0.13, 6.268, 19.998]]}, "structure_relaxed_in_r2scan": {"lattice_angstrom": [[2.555, 5.11, 0.0], [-7.665, 5.11, 0.0], [-3.605, -0.971, 33.07]], "species": ["Ca", "Ca", "Ca", "Ca", "Ca", "Ca", "Si", "Si", "Si", "N", "N", "N", "N", "N", "N", "B", "B", "B", "B", "B", "B", "B", "B", "N", "N", "N", "N", "N", "N", "N", "N", "B", "B", "B", "B", "B", "B", "B", "B", "N", "N", "N", "N", "N", "N", "N", "N", "B", "B", "B", "B", "B", "B", "B", "B", "N", "N", "N", "N", "N", "N", "N", "N", "B", "B", "B", "B", "B", "B", "B", "B", "N", "N", "N", "N", "N", "N", "N", "N", "B", "B", "B", "B", "B", "B", "B", "B", "N", "N", "N", "N", "N", "N", "N", "N", "B", "B", "B", "B", "B", "B", "B", "B", "N", "N", "N", "N", "N", "N", "N", "N", "B", "B", "B", "B", "B", "B", "B", "B", "N", "N", "N", "N", "N", "N", "N", "N", "B", "B", "B", "B", "B", "B", "B", "B", "N", "N", "N", "N", "N", "N", "N", "N", "B", "B", "B", "B", "B", "B", "B", "B", "N", "N", "N", "N", "N", "Si", "Si", "Si", "Ca", "Ca", "Ca", "Ca", "Ca", "Ca", "Si", "Si", "Si", "Si", "Si", "Si", "Ca", "Ca", "Ca", "Ca", "Ca", "Ca", "Si", "Si", "Si", "Si", "Si", "Si"], "cartesian_positions_angstrom": [[-1.7, 3.133, -12.371], [-3.515, 6.516, -12.39], [-5.234, 9.806, -12.379], [-4.682, 4.121, -10.018], [-6.742, 6.955, -9.86], [-0.446, 6.159, -9.719], [-5.139, 9.398, -9.19], [-3.691, 6.662, -9.166], [-1.3, 3.196, -8.718], [-2.293, 7.515, -8.612], [-5.033, 7.726, -8.548], [-6.448, 5.148, -8.191], [-3.834, 5.205, -8.155], [1.322, 5.113, -8.165], [-1.267, 4.887, -8.105], [-5.129, 5.108, -7.364], [0.033, 5.036, -7.289], [-2.556, 5.081, -7.296], [-0.011, 0.076, -7.225], [-2.418, 7.63, -7.21], [-5.193, 7.683, -7.131], [-2.232, 2.561, -7.08], [-0.276, 2.576, -7.094], [-5.103, 3.811, -6.396], [0.018, 6.362, -6.35], [-5.138, 6.398, -6.353], [-2.528, 6.386, -6.348], [-5.128, 8.943, -6.311], [-0.02, 1.294, -6.293], [-2.57, 3.839, -6.294], [0.016, 3.836, -6.272], [-3.824, 6.384, -5.444], [-3.826, 8.928, -5.444], [-3.831, 3.83, -5.433], [-1.262, 6.384, -5.441], [-6.399, 6.4, -5.421], [1.267, 3.828, -5.394], [-1.283, 1.26, -5.399], [-1.275, 3.862, -5.398], [-3.831, 7.659, -4.528], [-3.837, 5.114, -4.527], [-6.381, 5.104, -4.532], [-3.834, 2.548, -4.523], [-1.278, 5.124, -4.504], [-1.28, 2.559, -4.506], [1.274, 5.108, -4.493], [1.278, 2.551, -4.496], [-5.113, 7.661, -3.614], [0.001, -0.002, -3.617], [-2.555, 5.116, -3.617], [-2.553, 7.662, -3.62], [-5.11, 5.11, -3.625], [-0.004, 2.553, -3.612], [-0.003, 5.112, -3.607], [-2.552, 2.558, -3.619], [-5.11, 8.942, -2.71], [0.0, 1.278, -2.71], [-2.555, 6.387, -2.71], [-5.11, 3.832, -2.71], [-5.11, 6.387, -2.71], [0.0, 3.832, -2.71], [0.0, 6.387, -2.71], [-2.555, 3.832, -2.71], [-3.832, 6.387, -1.807], [-3.832, 8.942, -1.807], [-1.278, 3.832, -1.807], [-1.278, 6.387, -1.807], [-3.832, 3.832, -1.807], [-6.387, 6.387, -1.807], [1.278, 3.832, -1.807], [-1.278, 1.278, -1.807], [-3.832, 7.665, -0.903], [-6.387, 5.11, -0.903], [-1.278, 5.11, -0.903], [-1.278, 7.665, -0.903], [-3.832, 5.11, -0.903], [-6.387, 7.665, -0.903], [1.278, 5.11, -0.903], [-1.278, 2.555, -0.903], [-2.555, 5.11, 0.0], [-2.555, 7.665, 0.0], [0.0, 2.555, 0.0], [0.0, 5.11, 0.0], [-2.555, 2.555, 0.0], [-5.11, 5.11, 0.0], [-5.11, 7.665, 0.0], [0.0, 0.0, 0.0], [-2.555, 6.387, 0.903], [-5.11, 3.832, 0.903], [0.0, 3.832, 0.903], [0.0, 6.387, 0.903], [-2.555, 3.832, 0.903], [-5.11, 6.387, 0.903], [-5.11, 8.942, 0.903], [0.0, 1.278, 0.903], [-1.278, 3.832, 1.807], [-1.278, 6.387, 1.807], [-6.387, 6.387, 1.807], [1.278, 3.832, 1.807], [-1.278, 1.278, 1.807], [-3.832, 3.832, 1.807], [-3.832, 6.387, 1.807], [-3.832, 8.942, 1.807], [-1.278, 5.11, 2.71], [-1.278, 7.665, 2.71], [-6.387, 7.665, 2.71], [1.278, 5.11, 2.71], [-1.278, 2.555, 2.71], [-3.832, 5.11, 2.71], [-3.832, 7.665, 2.71], [-6.387, 5.11, 2.71], [0.0, 2.555, 3.62], [-0.001, 5.105, 3.622], [-5.109, 5.12, 3.611], [-5.112, 7.668, 3.615], [-0.001, 0.006, 3.619], [-2.55, 2.543, 3.607], [-2.552, 5.11, 3.607], [-2.556, 7.668, 3.604], [-2.549, 3.819, 4.492], [-2.55, 6.393, 4.507], [-5.112, 3.839, 4.502], [-5.103, 6.399, 4.518], [-5.113, 8.947, 4.516], [-0.002, 1.282, 4.526], [-0.01, 6.377, 4.526], [0.001, 3.824, 4.526], [-3.821, 3.808, 5.357], [-3.837, 8.986, 5.396], [-3.818, 6.405, 5.403], [-1.295, 6.384, 5.428], [-6.375, 6.394, 5.437], [-1.274, 3.794, 5.426], [1.269, 3.845, 5.441], [-1.284, 1.271, 5.464], [-3.809, 5.14, 6.266], [-1.29, 7.674, 6.285], [-6.376, 5.117, 6.328], [-1.304, 5.092, 6.33], [-3.821, 7.68, 6.336], [1.278, 5.094, 6.344], [-6.368, 7.65, 6.352], [-1.299, 2.547, 6.366], [-2.582, 4.849, 7.04], [-5.079, 4.958, 7.129], [-5.089, 7.863, 7.107], [-2.529, 7.985, 7.132], [-2.626, 2.498, 7.281], [-7.634, 5.123, 7.276], [-0.042, 5.082, 7.316], [-0.009, 2.529, 7.334], [-2.771, 3.896, 8.107], [-0.157, 6.354, 8.149], [0.009, 3.793, 8.172], [0.001, 1.239, 8.169], [-4.969, 8.873, 8.17], [-4.464, 3.923, 8.747], [-1.427, 1.243, 9.307], [1.345, 3.729, 9.33], [-3.707, 6.989, 9.44], [-1.422, 4.211, 9.976], [-6.564, 5.498, 9.989], [0.29, 6.407, 12.289], [-5.865, 8.113, 12.361], [-4.14, 4.583, 12.36], [-2.858, 7.192, 12.963], [-7.056, 5.504, 13.124], [-1.114, 3.877, 13.078], [-2.0, 5.553, 14.525], [-3.688, 8.901, 14.575], [-0.257, 2.134, 14.567], [-4.957, 6.35, 15.341], [1.022, 4.69, 15.337], [-3.235, 2.962, 15.341], [-1.97, 5.514, 17.7], [-3.673, 8.937, 17.706], [-0.272, 2.086, 17.687], [-4.925, 6.372, 18.486], [0.991, 4.651, 18.451], [-3.249, 2.96, 18.505], [-4.102, 4.719, 20.021], [-5.793, 8.066, 19.957], [0.132, 6.3, 19.967]]}}], "notes_on_the_results": {"notes": ["the search could add or remove atoms at the chemical potentials given, as if from a reservoir, and the interface energy includes what that gained; had the two crystals been their only source, with pure elements left over, the same cells would give 3.72 J/m², or less if those elements reacted in turn"]}, "run_times": ["structure search with the learned potential PET-MAD (183 atoms): 1,707 s on 16 vCPUs (AMD EPYC).", "r²SCAN relaxation in our DFT code (183 atoms): 360 s on 16 vCPUs (AMD EPYC).", "r²SCAN single point in our DFT code (183 atoms): 684 s on 16 vCPUs (AMD EPYC)."]}